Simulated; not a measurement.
{"formula": "Co4Pt", "space_group": "I4/m", "property": "orbital make-up of the electronic states", "method": {"name": "r²SCAN, with Löwdin's projections of the states", "program": "our DFT code", "known_error": "In our tests on 61 crystals, our DFT code and VASP agreed within 0.05 eV on a centre and 1 point on a share nine times in ten, but another choice of orbitals often changes a share by 10 to 60% of itself, and typically moves a centre by 0.1 eV, or by 0.3 for an early metal's d and 0.7 for a metal's p."}, "notes": ["Our DFT code projects the states on free atoms' orbitals, made orthogonal by Löwdin's method, and our own script averages over energy, so counts and shares are approximate.", "A shell's centre is the mean energy of the middle 80% of its filled states, over all its element's atoms, and its marks are the means around their 10% and 90% points. Its count includes its share of the bonds, so a formally empty shell has one too.", "Energies are from the Fermi level, and states are counted down to −12 eV. A shell may have gaps between its marks, so its centre is a mean and needn't be a level. Weight in a distant band can pull a mark far out, and the centre too.", "Densities of states are of both spins, and are converged to about 5%, except beside narrow peaks and in dips. Those at the Fermi level are averaged over about 0.1 eV, so beside a steep edge they take in its tail.", "The rest of the states lies in shells that aren't named, such as most elements' outer s, or in no orbital, as between the atoms. Most metals' empty p shells aren't projected on, so their neighbours' counts and shares take in part of that weight.", "These states are calculated without spin–orbit coupling, which would split Pt 5d.", "The remaining notes are on the crystal's structure and ground state.", "r²SCAN puts the magnetic metals Cr, Fe and Co too low in energy beside many of their compounds, so one that has been made can seem unstable, most of all where that element is among its competing phases.", "r²SCAN can give a metal moments that are too large, or that the real one lacks, and can choose the wrong order."], "structure": {"cell": {"a": 5.739, "c": 3.606}, "sites": [["Co", "8h", 0.192, 0.4047, 0], ["Pt", "2a", 0, 0, 0]], "relaxed_in": "r²SCAN", "starting_structure": "a calculated one from the Alexandria database"}, "values": {"filled_shells": {"Co 3d": {"electrons_per_atom": 7.7, "centre_eV": -2.89, "lower_mark_eV": -5.2, "upper_mark_eV": -0.9}, "Pt 5d": {"electrons_per_atom": 9.0, "centre_eV": -4.25, "lower_mark_eV": -6.1, "upper_mark_eV": -1.4}}, "states_at_the_fermi_level_per_eV_per_atom": 0.92, "mean_states_per_eV_per_atom_in_ranges_from_the_fermi_level": {"−1.5 to 0 eV": 1.04, "−0.3 to 0 eV": 0.84, "0 to 0.3 eV": 0.96, "0 to 1.5 eV": 1.14}, "shares_at_the_fermi_level_percent": {"Co 3d": 81, "Pt 5d": 8, "the rest": 10}, "states_at_the_fermi_level_per_eV_per_atom_of_its_element": {"Co 3d": 0.93, "Pt 5d": 0.38}}, "ground_state": {"method": "r²SCAN", "program": "our DFT code", "energy_above_hull_meV_per_atom": 58, "magnetic_order": "ferromagnetic"}, "notes_on_the_results": {"notes": ["Within 1.5 eV of the Fermi level the density of states, per eV and atom and averaged over about 0.1 eV, is highest (1.96) at the lower end of that range. Within 1.5 eV of the Fermi level it is lowest (0.43) at the upper end of that range."]}, "run_times": {"this_property": ["Our DFT code, r²SCAN single point with density of states (5 atoms, 12×12×12 k-mesh, 21×21×21 k-mesh for the density of states, spin-polarised): 51 s on 16 vCPUs (AMD EPYC)."]}}